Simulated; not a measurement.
{"formula": "Ga8O5(BO4)(BO3)3", "space_group": "Cm", "property": "effective masses", "method": {"name": "r²SCAN without spin–orbit coupling or phonons, as the bare bands' conductivity masses, averaged over each edge's carriers at 300 K", "program": "The DFT code and BoltzTraP2 26.3.1", "known_error": "We have no test on bands as narrow as its holes', whose masses depend strongly on the functional, and whose real carriers often hop as small polarons, while in our tests the electrons' masses of 12 semiconductors were 8% off HSE06's."}, "notes": ["A carrier's mass is the harmonic mean over directions.", "The distance to the next band is the least at one k-point, among the states within 0.1 eV of the edge.", "A density-of-states mass gives the effective density of states at 300 K, and can lie under the conductivity mass where a band isn't parabolic.", "Values are capped at 50 mₑ. A heavier mass is only rough, and the interpolation's noise can make it far too light.", "Coordinates of k are in the reciprocal axes of the conventional cell.", "The remaining notes are on the crystal's structure and ground state.", "The gap in r²SCAN is typically 20 to 30% too narrow, by our tests."], "caution": "The crystal's structure or ground state is in some doubt; see the notes after the results.", "structure": {"cell": {"a": 15.157, "b": 5.738, "c": 10.84, "beta": 134.01}, "sites": [["Ga", "2a", 0, 0, 0], ["Ga", "2a", 0.014, 0, 0.5555], ["Ga", "2a", 0.1478, 0, 0.4558], ["Ga", "2a", 0.8184, 0, 0.1646], ["Ga", "4b", 0.2423, 0.2491, 0.3237], ["Ga", "4b", 0.2455, 0.2474, 0.8314], ["B", "2a", 0.2048, 0, 0.0426], ["B", "2a", 0.4914, 0, 0.0368], ["B", "2a", 0.4916, 0, 0.5978], ["B", "2a", 0.7285, 0, 0.5608], ["O", "2a", 0.0735, 0, 0.9248], ["O", "2a", 0.127, 0, 0.245], ["O", "2a", 0.1935, 0, 0.6727], ["O", "2a", 0.2475, 0, 0.9548], ["O", "2a", 0.3659, 0, 0.478], ["O", "2a", 0.6141, 0, 0.1747], ["O", "2a", 0.7501, 0, 0.7058], ["O", "2a", 0.7858, 0, 0.9693], ["O", "2a", 0.8491, 0, 0.4249], ["O", "2a", 0.9879, 0, 0.3558], ["O", "4b", 0.0581, 0.2953, 0.66], ["O", "4b", 0.2178, 0.2927, 0.4862], ["O", "4b", 0.2584, 0.2127, 0.162], ["O", "4b", 0.4263, 0.2079, 0.9642]], "relaxed_in": "r²SCAN", "starting_structure": "a calculated one from the Materials Project"}, "values": {"electron_mass_mₑ": 0.43, "electron_masses_by_direction_mₑ": {"along b": 0.4, "at 7° from a": 0.44, "at 7° from the normal to the ab plane": 0.47}, "electron_density_of_states_mass_mₑ": 0.43, "effective_density_of_conduction_states_at_300_K_per_cm3": 7e+18, "conduction_bottom_at": "Γ", "distance_to_the_next_conduction_band_eV": 1.79, "hole_mass_mₑ": 35, "hole_masses_by_direction_mₑ": {"along b": 13, "at 21° from a": "over 50", "at 21° from the normal to the ab plane": "over 50"}, "hole_density_of_states_mass_mₑ": 16, "effective_density_of_valence_states_at_300_K_per_cm3": 1.6e+21, "valence_top_at": "zone-boundary point k = (1, 0, −0.5)", "distance_to_the_next_valence_band_eV": 0.48}, "ground_state": {"method": "r²SCAN", "program": "dft", "energy_above_hull_meV_per_atom": 31, "magnetic_order": "none"}, "notes_on_the_results": {"notes": ["Holes, whose edge lies at the zone-boundary point k = (1, 0, −0.5): 13.0 mₑ along b, 130 at 21° from a and 670 at 21° from the normal to the ab plane, with a harmonic mean of 34.8. Their density-of-states mass, with all bands and valleys, is 16.1 mₑ. At the edge's own wavevector, the next band lies 0.61 eV lower. Among the states within 0.1 eV of the edge, that vertical distance falls to about 0.48 eV.", "The remaining notes are on the crystal's structure and ground state.", "Learned potentials relaxed some other structures of this formula and put them higher, and DFT didn't calculate them, so one may still be lower."]}, "run_times": {"this_property": ["r²SCAN single point with band energies, 6 runs (30 atoms, 36 k-points): from 19 s (bands at 50 k-points) to 87 s (bands at 320 k-points) on 16 vCPUs (AMD EPYC), summing to 4.6 min.", "BoltzTraP2, band interpolation and Boltzmann transport (30 atoms, 2 bands, 316 irreducible k-points): 14 s on 4 vCPUs (AMD EPYC).", "Together these used 75 vCPU-minutes."]}}